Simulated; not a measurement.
{"formula": "Cs2CdI4", "space_group": "P2_1/m", "property": "large polarons", "method": {"name": "r²SCAN+rVV10, by Fröhlich's model and Feynman's solution of it, from the band masses, the Born charges and the vibrations at Γ, with the response to a field in r²SCAN", "program": "dft", "known_error": "In our tests on six simple semiconductors and halides, the electrons' coupling lay within 20% of the value that follows from measurements in five (listed by Devreese, arXiv:cond-mat/0004497) and was half of it in CuCl (whose measured phonon we took from memory), and holes, edges of d or f bands and compounds of Pb, Bi or Po weren't tested."}, "notes": ["Spin–orbit coupling is left out. Where an edge is made of the levels of I, other than s levels, it can change that carrier's mass severalfold, and the other values change with the mass.", "Masses are in electron masses, at the polar phonons' energy from each band edge, and α is the Fröhlich coupling. The model leaves out short-range forces, which can trap a carrier whatever its α.", "The remaining notes are on the crystal's structure and ground state.", "The gap of a halide in r²SCAN+rVV10 is typically 25 to 35% too narrow, by our tests.", "With spin–orbit coupling a gap in r²SCAN+rVV10 is usually too narrow, so it needn't be nearer the real one than the gap without."], "caution": "Some of these results are doubtful; see the notes after them.", "structure": {"cell": {"a": 7.784, "b": 8.287, "c": 11.015, "beta": 110.95}, "sites": [["Cs", "2e", 0.1575, 0.25, 0.4655], ["Cs", "2e", 0.712, 0.25, 0.9084], ["Cd", "2e", 0.5895, 0.25, 0.2793], ["I", "2e", 0.2155, 0.25, 0.1386], ["I", "2e", 0.6891, 0.25, 0.5517], ["I", "4f", 0.2401, 0.0142, 0.786]], "relaxed_in": "r²SCAN+rVV10", "starting_structure": "a measured one from the Crystallography Open Database"}, "values": {"electron_frohlich_coupling": null, "electron_polaron_binding_meV": null, "electron_polaron_mass_m_e": null, "hole_frohlich_coupling": null, "hole_polaron_binding_meV": null, "hole_polaron_mass_m_e": null, "mean_longitudinal_polar_phonon_meV": null}, "ground_state": {"method": "r²SCAN+rVV10", "program": "dft", "energy_above_hull_meV_per_atom": 0, "magnetic_order": "none"}, "notes_on_the_results": {"notes": ["A polar vibration is so soft that the coupling depends on small errors in the forces. The lowest polar one lies at 15 cm⁻¹, and its kinetic energy is 72% I and 27% Cs. Adding (2.5 meV)² to the square of each vibration's energy changes the coupling by more than our limit of 8%.", "ε∞ is 3.27 and ε₀ is 8.19, and 1/ε∞ − 1/ε₀, as a mean over directions, is 0.174. The longitudinal polar modes that screen most lie between 2 and 20 meV. One mean stands for them only roughly. Of all this, only ε∞ counts as a value.", "Electrons, at Γ: the conductivity mass is 0.42, and α uses ⟨√m⟩² = 0.43. Summed over the polar modes, α is 5.21, and with a mean phonon of 7 meV the length √(ħ/2mω) is 35.0 Å. The polaron is bound by 41.0 meV, and its mass is 2.2. None of these numbers for the electrons counts as a value, since they rest on that soft vibration.", "Holes, at Γ: the conductivity mass is 0.71, and α uses ⟨√m⟩² = 1.3. Summed over the polar modes, α is 7.83, and with a mean phonon of 8 meV the length √(ħ/2mω) is 19.4 Å. The polaron is bound by 75.1 meV, and its mass is 580. With the band's anisotropy, the coupling is taken to add to the polaron's mass as α = 15.10 would in a round band. By direction and band, the masses run from about 0.25 to 6.4 or more, so one mass stands for them only roughly. The polaron's binding and mass are unsure, since so strongly coupled a carrier may well trap itself and hop, which a large polaron's model doesn't describe. None of these numbers for the holes counts as a value, since they rest on that soft vibration.", "The lowest vibration at Γ, at 15 cm⁻¹, is too near zero to tell whether the crystal would distort."]}, "run_times": {"this_property": ["r²SCAN+rVV10 finite-difference Γ-point phonons with their ground state (14 atoms, 18 k-points): 2.4 min on 16 vCPUs (AMD EPYC).", "r²SCAN DFPT permittivity and Born charges with their ground state (14 atoms, 18 k-points, 48-point k-mesh for the density and further k-points of its own for the field's response): 68 s on 16 vCPUs (AMD EPYC).", "r²SCAN+rVV10 single point with band energies (14 atoms, 18 k-points, bands at 105 k-points): 31 s on 16 vCPUs (AMD EPYC).", "Together these used 65 vCPU-minutes."]}}